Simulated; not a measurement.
{"formula": "ZnO", "space_group": "P6_3mc", "property": "a dopant's or impurity's charge states, levels and formation energy", "of": {"defect": "Zr on Zn's site"}, "series": ["Guests on Zn's site in ZnO (P6_3mc)", "Zr on Zn's site in different crystals"], "results": {"r²SCAN": {"method": {"name": "r²SCAN supercell at one k-point, searched from several starting structures in PBEsol, corrected for its size, and set against HSE06's band edges, with the energies of the states that are stable or nearly so from a larger supercell of 140 atoms", "program": "VASP 6.6.1 for the supercells and the alignment of the band edges, and our DFT code for the host's permittivities, gap in HSE06 and competing phases, with our own scripts for the search, the relaxations and the size correction", "known_error": "As it's run here, against 33 measured levels of 4d and 5d metals on a site (21 in Si or Ge), this method was 0.18 eV off on average, or 14% of the gap (35% at worst), and mostly too high, where guessing mid-gap is 26% off. Any that it didn't find in the gap (5) count as at its edge. That passed our mark. The tests of the method as it's run here weren't blind: the calculation, and our rules for which values count, were refined after results on those cases had been seen, though nothing was fitted to them. Formation energies were checked only for 8 interstitial 3d metals in Si, and were 0.43 eV (16%) from measured ones on average, and mostly too low.", "formation_energies": "They are VASP's, all lowered by 0.08 eV, which is our DFT code's difference from it on single points at a charge of +2, each with its own elements. That is because VASP's PAW files here are lighter."}, "values": {"host_band_gap_in_HSE06_eV": 2.54, "stable_charges": [2, 1, 0], "further_charges_may_be_stable": true, "transition_levels": [{"charges": "+2/+1", "rests_on": "a hydrogen-like model with r²SCAN's band mass", "above_valence_band_eV": 2.41, "below_conduction_band_eV": 0.13, "kind": "shallow donor"}, {"charges": "+1/0", "rests_on": "a hydrogen-like model with r²SCAN's band mass", "above_valence_band_eV": 2.51, "below_conduction_band_eV": 0.03, "kind": "shallow donor"}], "formation_energy_with_fermi_level_at_valence_band_top_eV": {"+2": -3.31, "+1": -0.9, "0": 1.61}, "formation_energy_with_fermi_level_in_mid_gap_eV": -0.77, "growth_for_these_energies": {"favours_the_defect": "most", "chemical_potentials_from_elements_at_0_K_eV": {"Zr": -4.68, "Zn": 0.0}, "in_equilibrium_with": ["elemental Zn", "solid ZrO₂ from the Materials Project"]}}, "bader_charges": {"method": "Bader's partition of r²SCAN's density in our DFT code, on VASP's structures and spins, in units of e. They are usually much smaller than formal charges.", "by_the_cell's_charge": {"+2": {"guest": 2.54, "atom_that_it_replaces": 1.29, "nearest_neighbours": [{"element": "O", "count": 4, "mean_charge": -1.29, "in_the_perfect_crystal": -1.29}]}}}, "second_code": {"method": "Our DFT code repeated the stable states in r²SCAN as single points on VASP's structures and spins, with its own PAW files and its own energies of the elements. It then searched each for a lower electronic state, with the spin free and the atoms held. The structures, the band edges, any change in a larger supercell and any hydrogen-like estimate are taken from the first calculation, so those aren't checked.", "formation_energy_from_the_elements_in_mid_gap": {"VASP_eV": -5.37, "dft_eV": -5.45, "difference_as_percent": -1.4}, "search_by_charge": {"+2": "It found no state more than 0.05 eV lower."}}}, "HSE06": {"method": {"name": "HSE06 supercell at one k-point, with the atoms relaxed from where r²SCAN left them after a search in PBEsol, and corrected for its size, with r²SCAN's changes of energy in a larger supercell of 140 atoms", "program": "Our DFT code, after the semilocal runs in VASP 6.6.1, with our own scripts for the search, the relaxations and the size correction", "known_error": "As it's run here, against 33 measured levels of 4d and 5d metals on a site (21 in Si or Ge), this method was 0.12 eV off on average, or 10% of the gap (32% at worst), and mostly too high, where guessing mid-gap is 26% off. Any that it didn't find in the gap (6) count as at its edge. That passed our mark. The tests of the method as it's run here weren't blind: the calculation, and our rules for which values count, were refined after results on those cases had been seen, though nothing was fitted to them."}, "values": {"host_band_gap_eV": 2.54, "stable_charges": [2, 1, 0], "further_charges_may_be_stable": true, "transition_levels": [{"charges": "+2/+1", "rests_on": "a hydrogen-like model with r²SCAN's band mass", "above_valence_band_eV": 2.41, "below_conduction_band_eV": 0.13, "kind": "shallow donor"}, {"charges": "+1/0", "rests_on": "a hydrogen-like model with r²SCAN's band mass", "above_valence_band_eV": 2.51, "below_conduction_band_eV": 0.03, "kind": "shallow donor"}]}}, "DD-RSH-CAM": {"method": {"name": "DD-RSH-CAM supercell at one k-point, with the atoms relaxed from where r²SCAN left them after a search in PBEsol, and corrected for its size, with r²SCAN's changes of energy in a larger supercell of 140 atoms", "program": "Our DFT code, after the semilocal runs in VASP 6.6.1, with our own scripts for the search, the relaxations and the size correction", "known_error": "As it's run here, against 31 measured levels of 4d and 5d metals on a site (21 in Si or Ge), this method was 0.17 eV off on average, or 13% of the gap (32% at worst), and mostly too high, where guessing mid-gap is 25% off. Any that it didn't find in the gap (6) count as at its edge. That passed our mark. It gave no value for 2 more. The tests of the method as it's run here weren't blind: the calculation, and our rules for which values count, were refined after results on those cases had been seen, though nothing was fitted to them."}, "values": {"host_band_gap_eV": 3.94, "stable_charges": [2, 1, 0], "further_charges_may_be_stable": true, "transition_levels": [{"charges": "+2/+1", "rests_on": "a hydrogen-like model with r²SCAN's band mass", "above_valence_band_eV": 3.81, "below_conduction_band_eV": 0.13, "kind": "shallow donor"}, {"charges": "+1/0", "rests_on": "a hydrogen-like model with r²SCAN's band mass", "above_valence_band_eV": 3.91, "below_conduction_band_eV": 0.03, "kind": "shallow donor"}]}}}, "agreement": "The functionals r²SCAN, HSE06 and DD-RSH-CAM agree that this defect can turn positive (a donor level), and that it is stable at a charge of +2, +1 and 0. A level counts here however deep it is, and needn't dope the crystal. Further charges may be stable in each. Of the levels that can be compared, (+2/+1) differs most: r²SCAN, HSE06 and DD-RSH-CAM make it shallow by the same hydrogen-like model, and differ by 2% of the gap. These results aren't independent: the hybrids start from r²SCAN's structures and spins, or from each other's, and try no other charge, and r²SCAN takes HSE06's band edges.", "formation_energy_from_the_elements_in_mid_gap": {"about": "The guest comes from its element at 0 K, and any atom that it replaces returns to its own, so no compound limits their chemical potentials. The Fermi level is in the middle of HSE06's gap, and each method has its own lowest charge there. The elements have r²SCAN's structures and magnetic orders in each method, but for weak moments and moves worth under 0.05 eV, and any change that r²SCAN found in a larger supercell is added in each. Unless it's noted otherwise, the r²SCAN and rev-vdW-DF2 values are VASP's, shifted by our DFT code's difference from it on single points in r²SCAN. The HSE06 value comes from the same code and supercells as its levels, with no dispersion forces. The rev-vdW-DF2 value comes from single points in VASP on r²SCAN's structures and spins, at each charge within 0.5 eV of the lowest in r²SCAN. HSE06's and rev-vdW-DF2's formation energies haven't been checked against measurements. HSE06's value rests on elemental Zr, and a hybrid is poorly suited to a metal with partly filled d bands.", "r²SCAN": {"program": "VASP, shifted towards our DFT code", "charge": 2, "energy_eV": -5.45}, "HSE06": {"program": "our DFT code", "charge": 2, "energy_eV": -5.4, "by_charge_with_fermi_level_at_valence_band_top_eV": {"+2": -7.95}}, "rev-vdW-DF2": {"program": "VASP, shifted towards our DFT code", "charge": 2, "energy_eV": -5.23}, "agreement": {"on_the_sign": "they agree", "spread_eV": 0.22, "spread_as_percent_of_the_mean_size": 4}}, "explaining_quantities": {"about": "These are for the first supercell, and the charges that came out stable, except those whose energy is only an estimate. Each functional relaxes from the last one's structure, and stops once it's predicted to gain under 8 meV more (16 in r²SCAN, after its first step), so distances may be a few hundredths of an Å off its own minimum, or still the last one's. One k-point can split bonds that should be equal, by as much as 6% for a soft centre in a narrow gap, and so a splitting of that size doesn't show a real distortion. A guest's move off its site may be false too. Orbitals are Kohn–Sham ones at the supercell's one k-point, which misses the band edges, and count from that functional's own valence-band top with no correction for the cell's charge, so they aren't transition levels. The nearest atoms needn't all be bonded.", "host_band_edges_on_r²SCAN's_structure_with_the_mean_potentials_aligned": {"r²SCAN": {"valence_band_top_eV": 0.0, "conduction_band_bottom_eV": 1.23}, "HSE06": {"valence_band_top_eV": -0.91, "conduction_band_bottom_eV": 1.63}}, "host_static_permittivity_in_r²SCAN_principal_values": [8.8, 8.8, 9.7], "r²SCAN": {"moments_and_shares": "within VASP's atomic spheres", "nearest_atoms_of_the_replaced_atom_Å": {"O": [1.97, 1.97, 1.97, 1.98]}, "by_charge": {"+2": {"no_atom_moved_in_this_functional": true, "nearest_atoms_Å": {"O": [1.98, 1.98, 1.99, 1.99]}, "guest_off_its_site_Å": 0.05, "largest_move_of_a_host_atom_Å": 0.15, "the_cell's_moment_μB": 0, "highest_filled_orbital": {"eV": -0.18, "percent_on_the_guest": 0}, "lowest_empty_orbital": {"eV": 2.02, "percent_on_the_guest": 1}}}}, "HSE06": {"moments_and_shares": "Hirshfeld's and Voronoi's, in our DFT code", "nearest_atoms_of_the_replaced_atom_Å": {"O": [1.97, 1.97, 1.97, 1.98]}, "by_charge": {"+2": {"nearest_atoms_Å": {"O": [1.97, 1.97, 1.97, 1.98]}, "guest_off_its_site_Å": 0.06, "largest_move_of_a_host_atom_Å": 0.14, "the_cell's_moment_μB": 0, "highest_filled_orbital": {"eV": -0.2, "percent_on_the_guest": 0}, "lowest_empty_orbital": {"eV": 3.31, "percent_on_the_guest": 1}}}}, "DD-RSH-CAM": {"moments_and_shares": "Hirshfeld's and Voronoi's, in our DFT code", "nearest_atoms_of_the_replaced_atom_Å": {"O": [1.97, 1.97, 1.97, 1.98]}, "by_charge": {"+2": {"nearest_atoms_Å": {"O": [1.96, 1.96, 1.96, 1.97]}, "guest_off_its_site_Å": 0.05, "largest_move_of_a_host_atom_Å": 0.14, "the_cell's_moment_μB": 0, "highest_filled_orbital": {"eV": -0.22, "percent_on_the_guest": 0}, "lowest_empty_orbital": {"eV": 4.7, "percent_on_the_guest": 1}}}}}, "structure": {"host": {"relaxed_in": "r²SCAN", "relaxed_by": "our DFT code", "cell": {"a": 3.235, "c": 5.212}, "sites": [["Zn", "2b", "1/3", "2/3", 0], ["O", "2b", "1/3", "2/3", 0.3796]], "starting_structure": "a measured one from the Crystallography Open Database"}, "defect_in_r²SCAN": {"supercell_vectors_Å": [[9.706, 0.0, 0.0], [4.853, 8.406, 0.0], [0.0, 0.0, 10.423]], "the_16_nearest_atoms_from_the_guest_by_charge_Å": {"+2": [["O", 0.01, 1.89, -0.58], ["O", 1.65, -0.94, -0.58], ["O", -1.64, -0.95, -0.58], ["O", -0.01, -0.01, 1.99], ["O", -0.01, -0.01, -3.04], ["Zn", -0.01, 1.92, -2.65], ["Zn", 1.67, -0.98, -2.65], ["Zn", -1.69, -0.98, -2.65], ["Zn", -3.31, 0.03, 0.07], ["Zn", -1.66, 2.87, 0.07], ["Zn", -1.64, -2.88, 0.07], ["Zn", 1.69, 2.86, 0.07], ["Zn", 1.65, -2.88, 0.07], ["Zn", 3.32, 0.03, 0.07], ["Zn", -0.01, 1.92, 2.75], ["Zn", 1.66, -0.97, 2.75]]}}}, "notes": {"on all the methods": ["Charges from +2 to 0 were calculated, in a supercell of 72 atoms whose images lie 9.7 Å apart. There, at one mean-value k-point, away from Γ, VASP relaxed 14 defect structures with PBEsol, and then, with r²SCAN, the best at each charge that the defect held. A relaxation stops, often at its first step in the second functional, once it is predicted to gain under 4 meV more in the first or 8 meV in the second (16 after its first step), and that gain is counted. One that runs out of steps may have up to 50 meV left. The size correction (after Kumagai and Oba) uses a static permittivity of 8.8 to 9.7 by axis. Of the structures in PBEsol, 4 began from random distortions, at a charge of +2. Where PBEsol left other forms near the best there, the lowest few were relaxed in r²SCAN too. That stage found no clearly lower state that is counted.", "Only the nearest neighbours are listed, so longer bonds may be left out.", "Every value leaves out spin–orbit coupling, which in r²SCAN narrows the host's gap by 0.02 eV (2%).", "The host was relaxed with its symmetry kept. On a coarser k-mesh that both codes took, VASP's gap with the supercell's PAW files differs from our DFT code's in HSE06 by −0.058 eV (−2.3%), and in DD-RSH-CAM by −0.083 eV (−2.1%). The conduction-band bottom is set by our DFT code's gap, so depths below it from VASP's cells would change by as much against VASP's own.", "DD-RSH-CAM's share of exact exchange comes from the electronic permittivity in r²SCAN, and wasn't made self-consistent. Fitted to the screening in the random-phase approximation on r²SCAN's bands, its inverse range is 1.40 Å⁻¹.", "The search can still miss a lower structure. In 91 settled defects of a random sample, twelve further random starting structures at each charge that they held lowered the least energy at some Fermi level by over 0.1 eV in 11, in r²SCAN's first supercell. The median of those falls was 0.4 eV (17% of the gap), and the largest 1.9 eV. Counting unstable charges too, 27 of 424 states fell by over 0.1 eV. This record's values include no such further random structures.", "To scale any error here, 0.1 eV is 3.9% of this crystal's gap in HSE06. The tests and other runs of ours that the methods' notes cite mostly used earlier builds of the programs."], "on r²SCAN": ["Aligned by the mean electrostatic potential, HSE06's valence-band top lies 0.92 eV below r²SCAN's, and its conduction-band bottom 0.40 eV above r²SCAN's, whose gap is 1.23 eV with the supercell's settings. Unless it is said below, a deep level stays put while those edges move, so its depth changes by that edge's shift.", "With r²SCAN, VASP also relaxed the states that are stable or nearly so in a larger supercell, of 140 atoms whose images lie 12.4 Å apart, and corrected them likewise. That changed their energies by −0.07 eV at +2. The results include those changes, while the structures are the first cell's. Any other charge takes the change of the nearest one that was repeated. Counting from the valence-band top, the first cell alone gave (+2/+1) shallow, about 0.13 eV from the conduction-band bottom by a hydrogen-like model; (+1/0) shallow, about 0.034 eV from the conduction-band bottom by a hydrogen-like model.", "The level (+2/+1) is shallow: no deeper state of its electron was found by a search that began in PBEsol, and a hydrogen-like model with a calculated band mass of 0.2 free-electron masses binds it by roughly 0.13 eV. The level (+1/0) is shallow: no deeper state of its electron was found by a search that began in PBEsol, and a hydrogen-like model with a calculated band mass of 0.2 free-electron masses binds it by roughly 0.034 eV.", "At a charge of +2, it has 4 O at 1.98 Å, where Zn had 4 O at 1.97 Å.", "Where Zr has a partly filled d or f shell, its levels are less sure, since r²SCAN misplaces such a shell. No run was made at a negative charge, since the search stops where PBEsol shows no level of the defect's own for more electrons, so such a state isn't ruled out.", "O₂ is taken as no richer than at 1000 K and 1 bar, and all else is at 0 K. With the Fermi level less than 1.66 eV above the valence-band top its energy is below zero, so it would form until it had pushed the Fermi level back.", "HSE06 often makes so wide a gap too narrow, by a few tenths of an eV or, in the widest, by over 2 eV, so levels may lie further from one edge or both than is given, and one just inside the true gap may be missed. The edges' error also passes into the formation energies of charged states, and of those with a shallow or localised carrier.", "The chemical potentials rest on energies at 0 K in r²SCAN, by our DFT code, of the elements, the host and any competing phases, each relaxed within its symmetry and searched for lower magnetic states in small cells. Those phases were picked from lists of known and predicted crystals by earlier calculations and learned potentials' estimates, so one may have been missed. Unmeasured cells that seem to be only the host with a little of the guest weren't counted."], "on HSE06": ["Our DFT code then relaxed the perfect cell and two of the defect's structures in HSE06, on the same lattice. The perfect cell's atoms moved by up to 0.01 Å, which gained 0.00 eV, and the defect's structures were given the same moves beforehand. The valence-band top and the gap of 2.54 eV are HSE06's by our DFT code for the crystal's own cell, whose atoms were relaxed likewise, but on a k-mesh and with its symmetry kept. That hardly changed the gap.", "At each structure's end our DFT code searched for a lower electronic state, with the net spin free. The atoms were held in that search, so it can miss a state that is lower only once they have moved. For the states that count it found none more than 0.03 eV lower.", "With r²SCAN, VASP also relaxed the states that are stable or nearly so in a larger supercell, of 140 atoms whose images lie 12.4 Å apart, and corrected them likewise. That changed their energies by −0.07 eV at +2. HSE06 wasn't run in that cell, and its energies at those charges are given the same changes. Any other charge takes the change of the nearest one that was repeated.", "As the Fermi level rises through the gap, the defect's charge goes from +2 to +1, then 0. (+2/+1) is shallow: no deeper state of its electron was found, and a hydrogen-like model with a calculated band mass of 0.2 free-electron masses binds it by roughly 0.13 eV. (+1/0) is shallow: no deeper state of its electron was found, and a hydrogen-like model with a calculated band mass of 0.2 free-electron masses binds it by roughly 0.034 eV. No negative state was found to be stable in the gap.", "Counting from the valence-band top, the study from r²SCAN's energies, in the same gap, has (+2/+1) shallow, about 0.13 eV from the conduction-band bottom by a hydrogen-like model; (+1/0) shallow, about 0.034 eV from the conduction-band bottom by a hydrogen-like model.", "At a charge of +2, it has 4 O at 1.97 Å, where Zn had 4 O at 1.97 Å.", "In HSE06 some of the charge is in a band at a charge of +1, so that state is left out.", "The defect's own relaxation in HSE06 gained 0.02 eV at +2.", "Where Zr has a partly filled d or f shell, its levels are less sure, since its starting structures and spins come from semilocal functionals, and a hybrid too can misplace such a shell. No run was made at a negative charge, since the search stops where PBEsol shows no level of the defect's own for more electrons, so such a state isn't ruled out.", "These further numbers aren't settled. A state at a charge of +1 isn't counted, since some of the charge is in a band. If it is counted, then by HSE06's own states, at +2 and +1, (+2/+1) lies 0.14 eV inside the conduction band. The energy of so spread an electron depends on the cell. At its one k-point, the perfect crystal's lowest empty level lies 0.87 eV above the conduction-band bottom, and the electron gains up to 0.15 eV by exchange with itself.", "A shallow level's depth isn't the hybrid's own, since the model takes the mass and permittivity that the study in r²SCAN used. HSE06 often makes so wide a gap too narrow, by a few tenths of an eV or, in the widest, by over 2 eV, so levels may lie further from one edge or both than is given, and one just inside the true gap may be missed."], "on DD-RSH-CAM": ["Our DFT code then relaxed the perfect cell and two of the defect's structures in DD-RSH-CAM, on the same lattice. The perfect cell's atoms moved by up to 0.01 Å, which gained 0.01 eV, and the defect's structures were given the same moves beforehand. The valence-band top and the gap of 3.94 eV are DD-RSH-CAM's by our DFT code for the crystal's own cell, whose atoms were relaxed likewise, but on a k-mesh and with its symmetry kept. That hardly changed the gap. DD-RSH-CAM's share of exact exchange falls from 100% at short range to 23% at long range, which is the inverse of the crystal's electronic permittivity, and is half way between at 0.3 Å.", "At each structure's end our DFT code searched for a lower electronic state, with the net spin free. The atoms were held in that search, so it can miss a state that is lower only once they have moved. For the states that count it found none more than 0.03 eV lower.", "With r²SCAN, VASP also relaxed the states that are stable or nearly so in a larger supercell, of 140 atoms whose images lie 12.4 Å apart, and corrected them likewise. That changed their energies by −0.07 eV at +2. DD-RSH-CAM wasn't run in that cell, and its energies at those charges are given the same changes. Any other charge takes the change of the nearest one that was repeated.", "As the Fermi level rises through the gap, the defect's charge goes from +2 to +1, then 0. (+2/+1) is shallow: no deeper state of its electron was found, and a hydrogen-like model with a calculated band mass of 0.2 free-electron masses binds it by roughly 0.13 eV. (+1/0) is shallow: no deeper state of its electron was found, and a hydrogen-like model with a calculated band mass of 0.2 free-electron masses binds it by roughly 0.034 eV. No negative state was found to be stable in the gap.", "Counting from the valence-band top, the study from r²SCAN's energies, in HSE06's gap of 2.5 eV, has (+2/+1) shallow, about 0.13 eV from the conduction-band bottom by a hydrogen-like model; (+1/0) shallow, about 0.034 eV from the conduction-band bottom by a hydrogen-like model.", "At a charge of +2, it has 4 O at 1.96 Å, where Zn had 4 O at 1.97 Å.", "In DD-RSH-CAM some of the charge is in a band at a charge of +1, so that state is left out.", "The defect's own relaxation in DD-RSH-CAM gained 0.05 eV at +2.", "Where Zr has a partly filled d or f shell, its levels are less sure, since its starting structures and spins come from semilocal functionals, and a hybrid too can misplace such a shell. No run was made at a negative charge, since the search stops where PBEsol shows no level of the defect's own for more electrons, so such a state isn't ruled out.", "These further numbers aren't settled. A state at a charge of +1 isn't counted, since some of the charge is in a band. If it is counted, then by DD-RSH-CAM's own states, at +2 and +1, (+2/+1) lies 0.16 eV below the conduction-band bottom. The energy of so spread an electron depends on the cell. At its one k-point, the perfect crystal's lowest empty level lies 0.88 eV above the conduction-band bottom, and the electron gains up to 0.43 eV by exchange with itself.", "A shallow level's depth isn't the hybrid's own, since the model takes the mass and permittivity that the study in r²SCAN used. In our tests on oxides of Zn, Cd or main-group metals, DD-RSH-CAM's gap was usually wider than the measured one, in nine of them by 0.7 eV on average. So this gap may be too wide, and levels may lie nearer one edge or both than is given."]}, "run_times": ["HSE06 single point, with a search for lower states, in our DFT code (72 atoms): 217 s on 8 vCPUs (AMD EPYC).", "HSE06 relaxation, with a search for lower states, in our DFT code (72 atoms): 137 s on 8 vCPUs (AMD EPYC).", "HSE06 band edges of the host in our DFT code (4 atoms): 7 s on 16 vCPUs (AMD EPYC).", "HSE06 relaxation of the host's own cell in our DFT code (4 atoms): 24 s on 8 vCPUs (Intel Xeon).", "HSE06 band edges of the host in our DFT code (4 atoms): 31 s on 8 vCPUs (Intel Xeon).", "HSE06 relaxation, with a search for lower states, in our DFT code (72 atoms): 15 s on one H200.", "HSE06 relaxation, with a search for lower states, in our DFT code (72 atoms): 19 s on one H100.", "DD-RSH-CAM single point, with a search for lower states, in our DFT code (72 atoms): 311 s on 8 vCPUs (AMD EPYC).", "DD-RSH-CAM relaxation, with a search for lower states, in our DFT code (72 atoms): 222 s on 8 vCPUs (AMD EPYC).", "DD-RSH-CAM band edges of the host in our DFT code (4 atoms): 9 s on 16 vCPUs (AMD EPYC).", "DD-RSH-CAM relaxation of the host's own cell in our DFT code (4 atoms): 46 s on 8 vCPUs (Intel Xeon).", "DD-RSH-CAM band edges of the host in our DFT code (4 atoms): 44 s on 8 vCPUs (Intel Xeon).", "DD-RSH-CAM relaxation, with a search for lower states, in our DFT code (72 atoms): 23 s on one H100.", "DD-RSH-CAM relaxation, with a search for lower states, in our DFT code (72 atoms): 31 s on one H200.", "HSE06 single point of a reference in our DFT code, 2 runs (2 atoms): 28 to 41 s each on 8 vCPUs (AMD EPYC).", "r²SCAN single point, with a search for lower states, in our DFT code, 2 runs (72 atoms): 30 to 60 s each on 8 vCPUs (AMD EPYC).", "r²SCAN single point of a reference in our DFT code, 2 runs (2 atoms): 6 to 8 s each on 8 vCPUs (AMD EPYC)."]}